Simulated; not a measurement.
{"formula": "CaMgPt2Si2", "space_group": "P-3m1", "property": "plasma frequency and Fermi velocity", "method": {"name": "r²SCAN", "program": "The DFT code and BoltzTraP2 26.3.1", "known_error": "In our tests on 28 metals, its plasma frequencies missed the measured ones by 13% in the median and were mostly too high, most of all in the magnets Fe and FeSn, at 1.7 and 2.6 times the measured."}, "notes": ["BoltzTraP2 interpolated the bands from 231 irreducible k-points. The sums over the Fermi surface are at 300 K, without spin–orbit coupling. The plasma frequency is Drude's, unscreened. All electrons are taken to have one mean free path λ, which isn't calculated. Correlations that make electrons heavier are left out."], "values": {"plasma_frequency_eV": 6.0, "rms_fermi_velocity_1e5_m_per_s": 8.45, "resistivity_times_mean_free_path_1e-16_ohm_m2": 12.5, "lowest_plasma_frequency_eV": 2.73, "highest_plasma_frequency_eV": 7.09, "resistivity_times_mean_free_path_along_best_axis_1e-16_ohm_m2": 9.22, "resistivity_times_mean_free_path_along_worst_axis_1e-16_ohm_m2": 43.2}, "structure": {"cell": {"a": 4.205, "c": 7.078}, "sites": [["Ca", "1a", 0, 0, 0], ["Mg", "1b", 0, 0, 0.5], ["Pt", "2d", "1/3", "2/3", 0.3065], ["Si", "2d", "1/3", "2/3", 0.7008]], "relaxed_in": "r²SCAN", "starting_structure": "a calculated one from the Alexandria database"}, "ground_state": {"method": "r²SCAN", "program": "dft", "energy_above_hull_meV_per_atom": 26, "magnetic_order": "none"}, "notes_on_the_results": {"notes": ["The plasma frequency is 7.09 eV in the ab plane and 2.73 along c, with a root mean square of 6.00. On their own k-mesh, these sums have 0.35 states per eV and atom at the Fermi level.", "The resistivity times λ is 9.22 × 10⁻¹⁶ Ω m² in the ab plane and 43.2 along c, with a harmonic mean of 12.5."]}, "run_times": {"this_property": ["r²SCAN single point with band energies, 2 runs (6 atoms, 450 k-points): 8 s (bands at 94 k-points) and 18 s (bands at 231 k-points) on 4 vCPUs (AMD EPYC).", "r²SCAN single point with band energies (6 atoms, 450 k-points, bands at 320 k-points): 9 s on 16 vCPUs (AMD EPYC).", "BoltzTraP2, band interpolation and Boltzmann transport, 2 runs (6 atoms, 5 bands): 12 s (231 irreducible k-points) and 13 s (94 irreducible k-points) on 4 vCPUs (AMD EPYC).", "Together these used 5.8 vCPU-minutes."]}}